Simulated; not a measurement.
{"material": "Pm-3m TaIr₃(110) on Pm-3m TmIn₃(110)", "family": "joints between two conductors", "design": {"substrate": "TmIn3", "film": "TaIr3", "fit": 1}, "method": "One abrupt interface between two stoichiometric slabs in vacuum, at 0 K, with the film strained to the substrate. Each crystal was relaxed beforehand in r²SCAN+rVV10 in VASP. The learned potential PET-MAD ranked its faces and endings, and with D3 chose the arrangement, and but for a ferromagnet set the film's thinning and inner displacements and each slab's far face, which DFT holds as they are. r²SCAN+rVV10 in our DFT code (PAW, 480 eV, dipole correction) relaxed up to 6 Å on each side of the interface, and the same atoms of each slab alone, for up to three pairs of endings. The values are those of the pair with the highest work of separation less what its two cuts cost in the potential.", "check_against_measurements": {"summary": "The works were compared with published values for 30 pairs. The 6 pairs of solid elements, whose values rest on estimated surface energies, were 0.27 J/m² off (root mean square), but the 24 of a metal on a carbide, nitride or boride, mostly measured as liquid drops and then raised by 28% (the median by which the solid metals' calculated surface energies exceed their liquids' measured surface tensions), were 1.3 J/m² too high on average, and their differences hardly beat predicting none (1.15 against 1.26 J/m²). The work functions of 41 faces, nearly all of elements, were 0.31 eV off, and 0.11 eV too low on average. Works between other compounds, and the distance, are unchecked. About a fifth of the library was added after this comparison: most of its magnets, ordered alloys and semimetals, every crystal of over 24 atoms, and those with Pr, Nd or a noble gas.", "properties": {"work of separation": {"bar": "missed, with an error in a change of 1.18 J/m², against a bar of 0.45 and 1.44 for predicting no change", "least_change_taken_as_resolved": "1.45 J/m²"}, "contact potential": {"bar": "missed, with an error in a change of 0.41 eV, against a bar of 0.30 and 0.82 for predicting no change", "least_change_taken_as_resolved": "0.45 eV"}}}, "known_limit": "Where our DFT code holds a lanthanide's 4f shell in the core, it uses pslibrary's PAW files with an added f projector. That projector was set by agreement with VASP, so a repeat in VASP isn't wholly independent. Where a line on other endings gives only their values, their warnings weren't printed. Such an ending may have a field, charge in its bands, next to no gap or rearranged atoms, as about half of those in a test of junctions did.", "warnings": ["The 4f electrons of Tm are held in the core, as for a trivalent atom.", "Nothing tests whether the two crystals would react, or whether this interface could be grown. Other faces, endings or oxygen contents can give very different values."], "caution": "Some of these results are doubtful; see the notes after them.", "substrate": {"formula": "TmIn3", "space_group": "Pm-3m", "lattice_lengths_A": [4.554, 4.554, 4.554], "face": "(110)", "cells_in_the_ending": 1, "outer_planes_before_relaxing": "TmIn, In₂ at 1.6 Å", "bare_work_function_eV": 3.57}, "film": {"formula": "TaIr3", "space_group": "Pm-3m", "lattice_lengths_A": [3.886, 3.886, 3.886], "face": "(110)", "cells_in_the_ending": 1, "outer_planes_before_relaxing": "Ir₂, TaIr at 1.4 Å, Ir₂ at 2.7 Å", "bare_work_function_eV": 4.55}, "fit": "4 cells of TaIr₃(110) on 3 of TmIn₃(110), with [001] along [1-11], in 88.0 Å² and 128 atoms; the film is strained by +1.5% and +1.5% in the plane and −0.5% along its normal", "values": {"work_of_separation_J_per_m2": 3.83, "shortest_distance_across_A": 2.65, "contact_potential_eV": 0.98}, "standard_errors": {}, "definitions": {"work_of_separation_J_per_m2": "The energy to part the interface into two relaxed slabs, with the film still strained.", "shortest_distance_across_A": "The shortest distance between an atom of the substrate and one of the film.", "contact_potential_eV": "The film's work function less the substrate's, on the bare faces that join."}, "search": ["the learned potential PET-MAD, with D3's dispersion, relaxed 32 placings of 4 pairs of endings, and has a work of separation of 3.74 J/m² for this one", "TmIn₃ ends, before relaxing and in one cell of its face, in TmIn, In₂ at 1.6 Å", "TaIr₃ ends, before relaxing and in one cell of its face, in Ir₂, TaIr at 1.4 Å, Ir₂ at 2.7 Å", "the potential has no spin, and was given Y in place of Tm"], "other_endings": ["in the same DFT with TmIn₃ ending in In₂, TmIn at 1.6 Å, which ranks 0.31 J/m² behind: contact potential +0.48 eV and work of separation 3.53 J/m²", "in the same DFT with TmIn₃ ending in In₂, TmIn at 1.6 Å and TaIr₃ ending in TaIr, Ir₂ at 1.4 Å, TaIr at 2.7 Å, which ranks 1.20 J/m² behind: contact potential +0.01 eV and work of separation 2.64 J/m²"], "bonding": "shortest distance across 2.65 Å (Ir–In, the film's atom first); contacts within 1.17 times their covalent radii and 0.7 Å of both atoms' shortest: Ir–In 18.2 per nm² at 2.65–2.92 Å, Ir–Tm 13.6 per nm² at 2.68–2.94 Å", "structure": {"cell_A": [[4.554, 6.441, 0.0], [-9.109, 6.441, 0.0], [0.0, 0.0, 40.32]], "symbols": "In In Tm In In In Tm In In In Tm In In In Tm In In In Tm In In In Tm In In In Tm In In In Tm In In In Tm In In In Tm In In In Tm In In In Tm In Ta Ir Ir Ir Ta Ir Ir Ir Ta Ir Ir Ir Ta Ir Ir Ir Ta Ir Ir Ir Ta Ir Ir Ir Ta Ir Ir Ir Ta Ir Ir Ir Ta Ir Ir Ir Ta Ir Ir Ir Ta Ir Ir Ir Ta Ir Ir Ir Ta Ir Ir Ir Ta Ir Ir Ir Ta Ir Ir Ir Ta Ir Ir Ir Ta Ir Ir Ir Ta Ir Ir Ir Ta Ir Ir Ir Ta Ir Ir Ir", "substrate_atoms": 48, "positions_from_the_learned_potential_A": [[-2.28, 7.98, 7.34], [-6.84, 4.9, 7.34], [-4.56, 9.66, 9.03], [-4.56, 6.44, 8.74], [-6.83, 4.87, 10.57], [-2.28, 8.01, 10.57], [-4.55, 6.44, 12.24], [-4.55, 9.66, 12.24], [-2.27, 8.07, 13.79], [-6.87, 4.89, 13.93], [-4.48, 9.7, 15.49], [-4.64, 6.41, 15.38], [-2.13, 10.04, 18.5], [-2.35, 7.78, 16.75], [-4.64, 6.39, 18.55], [-5.53, 9.74, 19.35], [-6.83, 7.98, 7.34], [2.27, 4.9, 7.34], [-0.0, 3.22, 9.03], [4.55, 6.44, 8.74], [2.28, 4.87, 10.57], [-6.83, 8.01, 10.57], [0.0, 0.0, 12.24], [0.0, 3.22, 12.24], [-6.81, 8.1, 13.79], [2.31, 4.85, 13.85], [0.0, 3.22, 15.39], [-9.1, 6.44, 15.69], [2.31, 4.81, 17.09], [-6.78, 8.07, 16.88], [-8.18, 6.52, 19.22], [-0.08, 3.28, 18.59], [2.28, 7.98, 7.34], [-2.28, 4.9, 7.34], [-0.0, 9.66, 9.03], [-0.01, 6.44, 8.74], [-2.28, 4.87, 10.57], [2.27, 8.01, 10.57], [0.0, 6.44, 12.24], [-0.0, 9.66, 12.24], [2.25, 8.0, 14.03], [-2.29, 4.81, 13.86], [-0.1, 9.68, 15.57], [0.15, 6.48, 15.72], [-2.29, 4.72, 16.96], [2.47, 7.32, 18.54], [-0.9, 6.62, 19.3], [-3.55, 3.43, 19.35], [1.13, 5.02, 32.95], [-1.14, 6.62, 32.98], [3.39, 5.83, 31.84], [1.15, 7.42, 31.84], [-1.15, 6.63, 30.4], [1.13, 5.02, 30.39], [1.13, 7.43, 29.03], [3.41, 5.82, 29.03], [1.13, 5.02, 27.65], [-1.14, 6.63, 27.65], [3.41, 5.82, 26.28], [1.13, 7.43, 26.29], [-1.14, 6.63, 24.92], [1.14, 5.01, 24.9], [1.14, 7.42, 23.58], [3.41, 5.83, 23.55], [1.08, 5.02, 22.1], [-1.13, 6.65, 22.22], [3.32, 5.8, 20.83], [1.18, 7.49, 20.88], [-3.42, 8.24, 32.95], [-5.7, 9.84, 32.98], [-1.16, 9.05, 31.84], [-3.41, 10.64, 31.84], [-5.7, 9.85, 30.4], [-3.42, 8.24, 30.39], [-3.42, 10.65, 29.03], [-1.14, 9.04, 29.03], [-3.42, 8.24, 27.65], [-5.7, 9.85, 27.65], [-1.14, 9.04, 26.28], [-3.42, 10.65, 26.29], [-5.69, 9.85, 24.9], [-3.43, 8.24, 24.9], [-3.41, 10.66, 23.56], [-1.15, 9.03, 23.58], [-3.44, 8.21, 22.07], [-5.69, 9.86, 22.23], [-1.16, 9.06, 20.89], [-3.4, 10.61, 20.84], [-1.15, 1.79, 32.95], [-3.42, 3.4, 32.98], [1.12, 2.61, 31.84], [-1.13, 4.2, 31.84], [-3.43, 3.41, 30.4], [-1.14, 1.8, 30.39], [-1.15, 4.21, 29.03], [1.13, 2.6, 29.03], [-1.14, 1.8, 27.65], [-3.42, 3.41, 27.65], [1.13, 2.6, 26.28], [-1.14, 4.21, 26.29], [-3.43, 3.4, 24.91], [-1.15, 1.8, 24.9], [-1.14, 4.22, 23.58], [1.13, 2.6, 23.57], [-1.09, 1.79, 22.1], [-3.43, 3.41, 22.25], [1.17, 2.61, 20.86], [-1.17, 4.2, 20.88], [-5.7, 5.02, 32.95], [-7.97, 6.62, 32.98], [-3.44, 5.83, 31.84], [-5.68, 7.42, 31.84], [-7.98, 6.63, 30.4], [-5.7, 5.02, 30.39], [-5.7, 7.43, 29.03], [-3.42, 5.82, 29.03], [-5.7, 5.02, 27.65], [-7.98, 6.63, 27.65], [-3.42, 5.82, 26.28], [-5.7, 7.43, 26.29], [-7.98, 6.62, 24.9], [-5.7, 5.02, 24.9], [-5.71, 7.42, 23.57], [-3.42, 5.84, 23.58], [-5.69, 5.04, 22.09], [-7.99, 6.61, 22.18], [-3.36, 5.78, 20.88], [-5.75, 7.44, 20.86]], "relaxed_positions_A": [[-2.28, 7.98, 7.34], [-6.84, 4.9, 7.34], [-4.56, 9.66, 9.03], [-4.56, 6.44, 8.74], [-6.83, 4.87, 10.57], [-2.28, 8.01, 10.57], [-4.55, 6.44, 12.24], [-4.55, 9.66, 12.24], [-2.25, 8.03, 13.82], [-6.88, 4.89, 13.94], [-4.5, 9.65, 15.4], [-4.61, 6.4, 15.39], [-2.04, 10.17, 18.5], [-2.35, 7.86, 16.83], [-4.61, 6.43, 18.6], [-5.53, 9.79, 19.35], [-6.83, 7.98, 7.34], [2.27, 4.9, 7.34], [-0.0, 3.22, 9.03], [4.55, 6.44, 8.74], [2.28, 4.87, 10.57], [-6.83, 8.01, 10.57], [0.0, 0.0, 12.24], [0.0, 3.22, 12.24], [-6.83, 8.04, 13.78], [2.27, 4.85, 13.82], [-0.01, 3.2, 15.38], [-9.1, 6.41, 15.64], [2.36, 4.73, 16.94], [-6.78, 8.02, 16.87], [-8.09, 6.6, 19.32], [-0.07, 3.28, 18.57], [2.28, 7.98, 7.34], [-2.28, 4.9, 7.34], [-0.0, 9.66, 9.03], [-0.01, 6.44, 8.74], [-2.28, 4.87, 10.57], [2.27, 8.01, 10.57], [0.0, 6.44, 12.24], [0.0, 9.66, 12.24], [2.26, 7.97, 14.05], [-2.28, 4.82, 13.84], [-0.11, 9.7, 15.52], [0.14, 6.5, 15.79], [-2.3, 4.74, 16.92], [2.44, 7.11, 18.58], [-0.98, 6.61, 19.36], [-3.5, 3.42, 19.35], [1.14, 5.03, 32.92], [-1.13, 6.63, 32.96], [3.41, 5.84, 31.82], [1.16, 7.43, 31.82], [-1.13, 6.64, 30.37], [1.15, 5.03, 30.37], [1.14, 7.44, 29.0], [3.42, 5.83, 29.0], [1.15, 5.03, 27.63], [-1.13, 6.64, 27.63], [3.42, 5.83, 26.26], [1.15, 7.44, 26.26], [-1.13, 6.64, 24.88], [1.14, 5.03, 24.9], [1.15, 7.43, 23.57], [3.42, 5.84, 23.55], [1.11, 5.04, 22.1], [-1.12, 6.66, 22.2], [3.38, 5.8, 20.84], [1.16, 7.5, 20.87], [-3.41, 8.25, 32.92], [-5.68, 9.86, 32.96], [-1.15, 9.06, 31.82], [-3.39, 10.65, 31.82], [-5.69, 9.86, 30.37], [-3.41, 8.25, 30.37], [-3.41, 10.66, 29.0], [-1.13, 9.05, 29.0], [-3.41, 8.25, 27.63], [-5.69, 9.86, 27.63], [-1.13, 9.05, 26.26], [-3.41, 10.66, 26.26], [-5.68, 9.86, 24.87], [-3.41, 8.25, 24.9], [-3.39, 10.67, 23.55], [-1.14, 9.05, 23.57], [-3.4, 8.22, 22.08], [-5.68, 9.87, 22.23], [-1.15, 9.06, 20.87], [-3.39, 10.64, 20.83], [-1.13, 1.81, 32.92], [-3.41, 3.41, 32.96], [1.13, 2.62, 31.82], [-1.12, 4.21, 31.82], [-3.41, 3.42, 30.37], [-1.13, 1.81, 30.37], [-1.13, 4.22, 29.0], [1.15, 2.61, 29.0], [-1.13, 1.81, 27.63], [-3.41, 3.42, 27.63], [1.15, 2.61, 26.26], [-1.13, 4.22, 26.26], [-3.41, 3.42, 24.88], [-1.13, 1.8, 24.9], [-1.13, 4.23, 23.57], [1.14, 2.61, 23.56], [-1.08, 1.8, 22.11], [-3.42, 3.42, 22.24], [1.18, 2.62, 20.85], [-1.14, 4.21, 20.86], [-5.69, 5.03, 32.92], [-7.96, 6.63, 32.96], [-3.43, 5.84, 31.82], [-5.67, 7.43, 31.82], [-7.97, 6.64, 30.37], [-5.68, 5.03, 30.37], [-5.69, 7.44, 29.0], [-3.41, 5.83, 29.0], [-5.68, 5.03, 27.63], [-7.96, 6.64, 27.63], [-3.41, 5.83, 26.26], [-5.69, 7.44, 26.26], [-7.97, 6.63, 24.87], [-5.69, 5.03, 24.9], [-5.68, 7.43, 23.56], [-3.42, 5.85, 23.57], [-5.68, 5.06, 22.1], [-7.97, 6.62, 22.17], [-3.34, 5.78, 20.87], [-5.73, 7.47, 20.85]], "largest_force_eV_per_A": 0.029}, "notes_on_the_results": {"warnings": ["The interface has rearranged, moving an atom of In in TmIn₃ by 1.8 Å. The work includes that, and another search could end elsewhere."]}, "run_times": ["structure search with the learned potential PET-MAD and D3 (128 atoms): 209 s on 16 vCPUs (Intel Xeon).", "r²SCAN+rVV10 relaxation of a slab in our DFT code, 7 runs (48 to 128 atoms): 43 to 371 s each on 16 vCPUs (AMD EPYC, Intel Xeon).", "r²SCAN+rVV10 single point of a slab in our DFT code, 3 runs (128 atoms): 200 to 267 s each on 60 vCPUs (AMD EPYC, Intel Xeon).", "r²SCAN+rVV10 single point of a slab in our DFT code, 4 runs (48 to 80 atoms): 32 to 133 s each on 16 vCPUs (AMD EPYC, Intel Xeon)."]}